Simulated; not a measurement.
{"formula": "Ru4PtGa5", "space_group": "P4/mmm", "property": "electric field gradients and quadrupole couplings", "method": {"name": "r²SCAN", "program": "dft", "known_error": "These runs use the DFT code's usual PAW data, as the ground state did."}, "notes": ["The gradients are for atoms at rest. Vzz is the tensor's principal value of largest size. A coupling is the size of eQVzz/h, for the isotope's tabulated quadrupole moment Q (Stone, IAEA, INDC(NDS)-0833, 2021). A site's number counts its element's sites in the structure's order.", "Spin–orbit coupling is left out, which can move the gradients at and beside Pt. In our tests it moved some heavy elements' by next to nothing, and Bi's in Bi₂Se₃ by over half.", "We haven't compared a gradient at Pt with measurement, so the known error doesn't cover it.", "The gradients are those of the magnetic state, whose order, uneven filling of the orbitals or slight distortion can give a site a gradient or an asymmetry that the structure's symmetry forbids. Where it makes a site's atoms differ, the largest is given. An NQR line leaves out the hyperfine field of that order, which would split it."], "caution": "The crystal's structure or ground state is in some doubt; see the notes after the results.", "structure": {"cell": {"a": 3.027, "c": 14.947}, "sites": [["Ru", "2g", 0, 0, 0.2003], ["Ru", "2g", 0, 0, 0.4006], ["Pt", "1a", 0, 0, 0], ["Ga", "1d", 0.5, 0.5, 0.5], ["Ga", "2h", 0.5, 0.5, 0.109], ["Ga", "2h", 0.5, 0.5, 0.3027]], "relaxed_in": "r²SCAN", "starting_structure": "a calculated one from the Alexandria database"}, "values": {"sites": {"Ru1": {"Vzz_1e21_V_per_m2": 2.62, "asymmetry": 0.0, "isotope": "101Ru", "quadrupole_coupling_size_MHz": 29.2, "highest_NQR_line_MHz": 8.75}, "Ru2": {"Vzz_1e21_V_per_m2": -0.97, "asymmetry": 0.0, "isotope": "101Ru", "quadrupole_coupling_size_MHz": 10.8, "highest_NQR_line_MHz": 3.23}, "Pt": {"Vzz_1e21_V_per_m2": -12.3, "asymmetry": 0.0, "Vzz_axis": "along c (towards a neighbouring Ru)"}, "Ga1": {"Vzz_1e21_V_per_m2": 0.17, "asymmetry": 0.0, "isotope": "69Ga", "quadrupole_coupling_size_MHz": 0.704, "highest_NQR_line_MHz": 0.352}, "Ga2": {"Vzz_1e21_V_per_m2": 2.46, "asymmetry": 0.0, "isotope": "69Ga", "quadrupole_coupling_size_MHz": 10.2, "highest_NQR_line_MHz": 5.08}, "Ga3": {"Vzz_1e21_V_per_m2": 0.23, "asymmetry": 0.0, "isotope": "69Ga", "quadrupole_coupling_size_MHz": 0.967, "highest_NQR_line_MHz": 0.484}}}, "ground_state": {"method": "r²SCAN", "program": "dft", "energy_above_hull_meV_per_atom": 37, "magnetic_order": "ferromagnetic", "kind_of_order_is_decided_in_this_method": false}, "notes_on_the_results": {"notes": ["By Löwdin's projections in the DFT code, Pt's d orbitals hold 9.04 electrons, and dxy + dx²−y² − (dxz + dyz)/2 − dz² is +0.04, with z along the axis of Vzz. These counts move charge from anions to cations, so they compare only between sites with like neighbours, and to about 0.03 electron. A positive imbalance makes Vzz more positive, but uneven p orbitals, which aren't counted, often outweigh it.", "The gradient at Pt is what is left of large parts that cancel.", "At Ru1, Ru2, Ga1, Ga2 and Ga3, a coarser mesh of k-points may change the gradient by up to a quarter, or by 0.04 × 10²¹ V/m² where it is small.", "The remaining notes are on the crystal's structure and ground state.", "The magnetic order is undecided, since the lowest states are too close to rank with confidence. DFT often gives a metal weak moments that the real one lacks, so this one's may not be real."]}, "run_times": {"this_property": ["r²SCAN single point with electric field gradients (10 atoms, 2,888 k-points, spin-polarised): 1.8 min on 16 vCPUs (Intel Xeon).", "r²SCAN single point with electric field gradients on a coarser k-mesh as a check (10 atoms, 1,350 k-points, spin-polarised): 97 s on 4 vCPUs (Intel Xeon).", "r²SCAN single point (10 atoms, 676 k-points, spin-polarised): 34 s on 16 vCPUs (AMD EPYC).", "Together these used 44 vCPU-minutes."]}}